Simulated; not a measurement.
{"formula": "InZrCl5", "space_group": "C2/c", "property": "Bader charges", "method": {"name": "r²SCAN+rVV10, with Bader's analysis of the density", "program": "our DFT code", "known_error": "In our tests on over 100 crystals, our DFT code's and VASP's mean charges of an element differed by 0.01 e in the median, and by about 0.3 e at most, in perchlorates, where our DFT code's match a calculation with all the electrons."}, "notes": ["Sites are numbered by element in the order of the structure's list, and are given only where an element's atoms differ by 0.05 e or more.", "A Bader charge is not an oxidation state: in a salt it's usually smaller, and in an alloy it also counts how the atoms share the space.", "Our own script averages the atoms' charges, and gives any maximum of the density on a bond between two like atoms of a non-metal or metalloid to those atoms.", "The remaining notes are on the crystal's structure and ground state.", "The gap of a halide in r²SCAN+rVV10 is typically 25 to 35% too narrow, by our tests."], "caution": "The crystal's structure or ground state is in some doubt; see the notes after the results.", "structure": {"cell": {"a": 11.521, "b": 7.237, "c": 10.298, "beta": 114.35}, "sites": [["In", "4e", 0, 0.4934, 0.25], ["Zr", "4a", 0, 0, 0], ["Cl", "4e", 0, 0.0463, 0.25], ["Cl", "8f", 0.1147, 0.2926, 1.0336], ["Cl", "8f", 0.1967, 0.168, 0.6147]], "relaxed_in": "r²SCAN+rVV10", "starting_structure": "a calculated one from the Alexandria database"}, "values": {"mean_charges_e": {"In": 0.86, "Zr": 2.43, "Cl": -0.66}, "charges_of_unlike_sites_e": {"Cl1": -0.7, "Cl2": -0.66, "Cl3": -0.64}, "mean_basin_volumes_Å3": {"In": 30.3, "Zr": 11.8, "Cl": 30.7}}, "ground_state": {"method": "r²SCAN+rVV10", "program": "our DFT code", "energy_above_hull_meV_per_atom": 70, "magnetic_order": "none"}, "notes_on_the_results": {"notes": ["The remaining notes are on the crystal's structure and ground state.", "The crystal's relaxation moved far from the starting structure."]}, "run_times": {"this_property": ["Our DFT code, r²SCAN+rVV10 single point with Bader charges (14 atoms, 98 k-points): 17 s on 16 vCPUs (Intel Xeon)."]}}